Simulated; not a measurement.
{"formula": "Rb2PaI2Cl4", "space_group": "I4/mmm", "property": "magnetic ground state among collinear orders", "method": {"name": "r²SCAN+rVV10", "program": "dft", "known_error": "On compounds of Ce, Yb and the actinides in our tests, it told rightly whether a magnet has a net moment or is an antiferromagnet in 29 of 41, and gave moments to 30 of 43 that have no magnetic order. Its competing phases and elements may have used any of our builds. Put on one zero, their energies agreed within 0.13 meV per atom in nine of ten, but about one magnetic run in fifty ended in another state."}, "notes": ["The moments are spins alone, and a site's is that within a sphere whose radius is about 0.4 of its atom's shortest bond.", "The values with spin–orbit coupling rest on a further run, with no atom moved and the spins started along c. All the others leave it out.", "Few compounds of Pa have been made, so a missing competing phase is likelier than usual.", "A partly filled 5f shell has several states in r²SCAN, and a calculation can end in one that is up to 0.1 eV per atom above the lowest, with another gap and another ranking of the magnetic orders.", "The moments on protactinium are the spins alone, without the orbital moment, which opposes the spin and is usually as large or larger. The real moments on protactinium, and their order, may be quite different, or they may vanish.", "r²SCAN puts the filled 5f levels of protactinium too high and the empty ones too low, so the real gap may be much wider than r²SCAN's, as it was by 1.5 to 2 eV in our tests of three dioxides.", "With spin–orbit coupling a gap in r²SCAN+rVV10 is usually too narrow, so it needn't be nearer the real one than the gap without."], "caution": "Some of these results are doubtful; see the notes after them.", "structure": {"cell": {"a": 7.578, "c": 11.341}, "sites": [["Rb", "4d", 0, 0.5, 0.25], ["Pa", "2a", 0, 0, 0], ["I", "4e", 0, 0, 0.269], ["Cl", "8h", 0.2444, 0.2444, 0]], "relaxed_in": "r²SCAN+rVV10", "starting_structure": "a calculated one from the Alexandria database"}, "values": {"magnetic_order": "antiferromagnetic", "kind_of_order_is_decided_in_this_method": false, "net_moment_μB_per_formula_unit": 0.0, "site_moments_μB": {"Pa": [0.92, -0.92]}, "with_spin_orbit": {"sizes_of_spin_moments_μB": {"Pa": 0.85}}, "without_it_on_the_same_k_points": {"sizes_of_spin_moments_μB": {"Pa": 0.92}}, "list_of_orders": [{"order": "the ground state's order (spins opposed in none of the Pa–Pa pairs at 7.58 Å and all at 7.80 Å)", "energy_meV_per_magnetic_atom": -0.3}, {"order": "spins opposed in all of the Pa–Pa pairs at 7.58 Å and half at 7.80 Å", "energy_meV_per_magnetic_atom": -0.2}, {"order": "spins opposed in half of the Pa–Pa pairs at 7.58 Å and half at 7.80 Å", "energy_meV_per_magnetic_atom": -0.2}, {"order": "parallel spins", "energy_meV_per_magnetic_atom": 0}]}, "ground_state": {"method": "r²SCAN+rVV10", "program": "dft", "energy_above_hull_meV_per_atom": 24}, "notes_on_the_results": {"notes": ["By their coarse meshes of k-points, the list's energies can be several meV off.", "The magnetic order is undecided, since the lowest states are too close to rank with confidence. One of them has a net moment of 1.0 μB per formula unit, and the values are for another. Spins are parallel out to 7.58 Å, and opposed in all of the Pa–Pa pairs at 7.80 Å and in none at 10.72 Å. The spins form alternating (001) layers, 5.7 Å apart. With its spins parallel, the net moment is 1.00 μB per formula unit, which counts the spin outside the spheres too. The spins lie 7.6 Å or more apart and hardly couple, so they would be paramagnetic at all but the lowest temperatures.", "This is the lowest state found from five collinear starts. The list's distances and energies, per Pa, are from rougher runs with fewer k-points, on the structure relaxed from parallel spins. With the full k-points, and relaxed only where that promised a gain, this state lies 0.3 meV per Pa below parallel spins. Relaxing this order promised next to no gain, so its structure is the one to which the parallel start relaxed. The gap depends on the order: in r²SCAN+rVV10 and on the same k-points, another state, with a net moment of 1.0 μB per formula unit, has a gap that is 0.06 eV narrower. The list leaves out the state without moments, which lies at +595."]}}